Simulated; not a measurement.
{"formula": "IrSbSe4", "space_group": "C2/m", "property": "Seebeck coefficient against doping and temperature", "of": {"carriers": "holes"}, "method": {"name": "Boltzmann equation at a constant relaxation time, on r²SCAN's bands with spin–orbit coupling and without rVV10", "program": "The DFT code and BoltzTraP2 26.3.1", "known_error": "In our tests on 18 doped crystals with gaps under 1 eV in r²SCAN, it missed 76 measured coefficients by 24 μV/K in the median, and nine in ten by under 100."}, "notes": ["Each mass is that of one parabolic band with as many holes and the same conductivity or Seebeck coefficient. Those are of the holes alone, and count the undoped crystal's own among them.", "The values without an axis are for grains of all orientations side by side. In so low a symmetry the axes are the conductivity's principal ones, which are found anew at each doping and temperature.", "While one sign of carrier conducts, the coefficient depends on how the relaxation time changes with energy, and not on its length. The second set of values has scattering in proportion to the density of states, which in doped crystals missed measurements by more, nearly always falling short, and sometimes had the wrong sign.", "Doping only moves the Fermi level in the static crystal's bands, which is crude at 10²¹ per cm³. Phonon drag and polarons are left out, and whether the crystal can be so doped or so heated isn't calculated.", "The remaining notes are on the crystal's structure and ground state.", "Without spin–orbit coupling, a narrow gap in r²SCAN+rVV10 of a compound of Sb, Te, Hg or Tl can be too wide as well as too narrow."], "caution": "Some of these results are doubtful; see the notes after them.", "values": {"net_doping_per_cm3": [1e+18, 1e+19, 1e+20, 1e+21], "seebeck_coefficient_microvolt_per_K": {"300 K": [499, 303, 126, 72], "600 K": [510, 416, 233, 119], "900 K": [98, 310, 308, 156]}, "seebeck_coefficient_with_scattering_by_density_of_states_microvolt_per_K": {"300 K": [458, 261, 81, -17], "600 K": [480, 339, 148, 9], "900 K": [217, 305, 206, 49]}, "seebeck_coefficient_by_axis_microvolt_per_K": {"best conducting": {"300 K": [490, 294, 113, 29], "600 K": [528, 381, 192, 62], "900 K": [172, 324, 253, 206]}, "second": {"300 K": [517, 321, 145, 122], "600 K": [491, 444, 356, 176], "900 K": [28, 319, 399, 98]}, "third": {"300 K": [573, 376, 200, 79], "600 K": [454, 545, 261, 127], "900 K": [36, 262, 328, 162]}}, "conductivity_over_relaxation_time_1e18_per_ohm_m_s": {"300 K": [0.051, 0.5, 4.4, 28], "600 K": [0.046, 0.39, 3.6, 26], "900 K": [0.33, 0.46, 2.9, 22]}, "conductivity_over_relaxation_time_by_axis_1e18_per_ohm_m_s": {"best conducting": {"300 K": [0.12, 1.2, 10, 37], "600 K": [0.093, 0.8, 7.1, 32], "900 K": [0.48, 0.72, 4.6, 28]}, "second": {"300 K": [0.019, 0.19, 1.9, 30], "600 K": [0.023, 0.18, 1.9, 29], "900 K": [0.32, 0.39, 2.4, 26]}, "third": {"300 K": [0.0094, 0.097, 1.2, 17], "600 K": [0.023, 0.18, 1.8, 15], "900 K": [0.21, 0.26, 1.6, 13]}}, "undoped_seebeck_coefficient_microvolt_per_K": {"300 K": 118, "600 K": 96, "900 K": 63}, "undoped_seebeck_coefficient_with_scattering_by_density_of_states_microvolt_per_K": {"300 K": -16, "600 K": 267, "900 K": 197}, "undoped_seebeck_coefficient_by_axis_microvolt_per_K": {"best conducting": {"300 K": 723, "600 K": 307, "900 K": 139}, "second": {"300 K": -887, "600 K": -211, "900 K": -14}, "third": {"300 K": -398, "600 K": -87, "900 K": 8}}, "undoped_conductivity_over_relaxation_time_1e18_per_ohm_m_s": {"300 K": 1.7e-05, "600 K": 0.023, "900 K": 0.33}, "undoped_conductivity_over_relaxation_time_by_axis_1e18_per_ohm_m_s": {"best conducting": {"300 K": 2.8e-05, "600 K": 0.037, "900 K": 0.46}, "second": {"300 K": 1.1e-05, "600 K": 0.017, "900 K": 0.32}, "third": {"300 K": 1.1e-05, "600 K": 0.015, "900 K": 0.21}}, "undoped_carriers_of_each_sign_per_cm3": {"300 K": 180000000000000.0, "600 K": 3.5e+17, "900 K": 6.5e+18}, "fermi_level_below_the_valence_band_top_eV": {"300 K": [-0.09, -0.03, 0.05, 0.22], "600 K": [-0.24, -0.12, 0.01, 0.19], "900 K": [-0.28, -0.23, -0.07, 0.15]}, "conductivity_mass_in_electron_masses": {"300 K": [0.56, 0.56, 0.63, 1.0], "600 K": [0.73, 0.73, 0.78, 1.1], "900 K": [0.95, 0.96, 0.99, 1.3]}, "seebeck_mass_in_electron_masses": {"300 K": [1.0, 1.0, 1.0, 2.5], "600 K": [1.3, 1.3, 1.4, 2.2], "900 K": [1.7, 1.7, 1.7, 2.1]}, "highest_power_factor_over_relaxation_time_1e10_W_per_m_K2_s": {"300 K": 15, "600 K": 36, "900 K": 54}, "doping_at_that_power_factor_per_cm3": {"300 K": 1e+21, "600 K": 1e+21, "900 K": 1e+21}, "seebeck_coefficient_at_that_power_factor_microvolt_per_K": {"300 K": 72, "600 K": 119, "900 K": 156}, "with_a_coefficient_of_at_least_100_microvolt_per_K": {"highest_power_factor_over_relaxation_time_1e10_W_per_m_K2_s": {"300 K": 7.2}, "doping_at_that_power_factor_per_cm3": {"300 K": 7e+19}, "seebeck_coefficient_at_that_power_factor_microvolt_per_K": {"300 K": 154}}, "gap_of_these_bands_eV": 0.62}, "structure": {"cell": {"a": 13.192, "b": 3.764, "c": 6.516, "beta": 117.69}, "sites": [["Ir", "2a", 0, 0, 0], ["Sb", "2d", 0, 0.5, 0.5], ["Se", "4i", 0.1271, 0, 0.8128], ["Se", "4i", 0.3846, 0, 0.742]], "relaxed_in": "r²SCAN+rVV10", "starting_structure": "a calculated one from the Alexandria database"}, "ground_state": {"method": "r²SCAN+rVV10", "program": "dft", "energy_above_hull_meV_per_atom": 0, "magnetic_order": "none"}, "notes_on_the_results": {"notes": ["The undoped crystal's own electrons and holes change the coefficient by 10 μV/K or more up to 10¹⁸ per cm³ at 600 K and up to 10¹⁹ at 900 K, and the second set's often at heavier doping and lower temperature too. Those values hang on the gap, and on giving electrons and holes the same relaxation time. r²SCAN usually makes a gap too narrow. HSE06 gives these bands a gap of 0.95 eV.", "The bands have a gap of 0.62 eV, against a gap of 0.65 eV without spin–orbit coupling.", "Within 0.3 eV of their top, the valence bands have maxima at Γ (one valley), at the zone-boundary point k = (1, 0, 0) (one valley, 0.15 eV lower) and at a point near k = (0.99, 0.29, −0.5) (2 valleys, 0.19 eV lower). Here k is in the reciprocal axes of the conventional cell. Valleys with a barrier of under 15 meV between them count as one. Where two bands cross, the interpolation can make the crossing look like a valley.", "The sums count the calculated bands' states within 1.2 eV of the band edges, with BoltzTraP2's limit on the Fermi function's argument (fd._FD_XMAX) set to 60. For the second set, our script finds the mean squared velocity at each energy in bins of 0.005 meV, on up to eight randomly shifted k-meshes.", "BoltzTraP2 interpolated the bands from 520 k-points that symmetry leaves distinct, and misses further points near the edges by about 1 meV. As a check, the sums were repeated with those further points in the interpolation, with other random shifts. That changes the given tables of Seebeck coefficients and conductivities by 1% or less, with a coefficient's size taken as at least 86 μV/K and at most 500.", "The undoped values hang on the gap, and the coefficient above all on the assumption that electrons and holes have the same relaxation time. At 300 K the two sets disagree even in its sign, so the bands alone don't settle it. At 300 K they hold only for a perfect crystal, since a real one's defects can outnumber so few carriers.", "The highest power factor is sought among the dopings of 10¹⁷ to 10²¹ per cm³ that give the coefficient the carriers' own sign, and leave the Fermi level within 0.5 eV of the gap. At 300, 600 and 900 K it is still rising at one of those limits. At 300 K its coefficient is under 100 μV/K in size, so the carriers' own conduction of heat would leave a poor thermoelectric."]}, "run_times": {"this_property": ["r²SCAN single point, 2 runs (6 atoms): 7 s (60 k-points) and 9 s (288 k-points) on 4 vCPUs (AMD EPYC).", "r²SCAN single point with band energies, 2 runs (6 atoms, 160 k-points): 8 s (bands at 11 k-points) and 19 s (bands at 214 k-points) on 4 vCPUs (AMD EPYC).", "r²SCAN+SOC single point with band energies, 3 runs (6 atoms, 135 k-points): from 11 s (bands at 85 k-points) to 29 s (bands at 302 k-points) on 16 vCPUs (Intel Xeon), summing to 62 s.", "BoltzTraP2, band interpolation and Boltzmann transport, 2 runs (6 atoms, 6 bands): 18 s (520 irreducible k-points) and 18 s (560 irreducible k-points) on 4 vCPUs (Intel Xeon).", "BoltzTraP2, band interpolation and search for valleys (6 atoms, 6 bands, 520 irreducible k-points): 5 s on 4 vCPUs (Intel Xeon).", "Together these used 22 vCPU-minutes."]}}